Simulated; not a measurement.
{"formula": "BaAgSb", "space_group": "P6_3/mmc", "property": "point defect", "of": {"defect": "Ag on Ba's site"}, "method": {"name": "r²SCAN+rVV10 supercell at one k-point, searched from several starting structures in PBEsol, corrected for its size, and set against HSE06's band edges", "program": "VASP 6.6.1, with our DFT code for the band edges and the permittivity, and pydefect 0.10.1 for the correction", "known_error": "This sort of defect wasn't checked systematically, but donors' levels deeper than 0.1 eV were 0.4 eV from measured ones on average, and anion vacancies' 0.6 eV; formation energies were 0.5 eV off for Schottky and Frenkel pairs, nearly all in halides, and a like calculation of neutral oxygen vacancies was 0.8 eV off."}, "notes": ["Charges from +1 to −3 were calculated, in a supercell of 48 atoms whose images lie 9.7 Å apart. There, at one mean-value k-point, away from Γ, VASP relaxed 19 defect structures with PBEsol, and then, with r²SCAN+rVV10, the best at each charge that the defect held. A relaxation stops, often at its first step in the second functional, once it is predicted to gain under 4 meV more in the first or 8 meV in the second, and that gain is counted. One that runs out of steps may have up to 50 meV left. The size correction (after Kumagai and Oba) uses a static permittivity of 19 to 20 by axis.", "Where Ag has a partly filled d or f shell, its levels are less sure, since r²SCAN misplaces such a shell.", "The remaining notes are on the crystal's structure and ground state.", "With spin–orbit coupling a gap in r²SCAN+rVV10 is usually too narrow, so it needn't be nearer the real one than the gap without."], "caution": "Some of these results are doubtful; see the notes after them.", "values": {"host_band_gap_eV": 0.51, "stable_charges": [0, -1], "transition_levels": [{"charges": "0/-1", "above_valence_band_eV": 0.01, "below_conduction_band_eV": 0.5, "kind": "shallow acceptor"}], "formation_energy_with_fermi_level_at_valence_band_top_eV": {"0": 1.08, "-1": 1.09, "-2": 1.98, "-3": 2.89}, "formation_energy_with_fermi_level_in_mid_gap_eV": 0.84, "growth_for_these_energies": {"favours_the_defect": "most", "chemical_potentials_from_elements_at_0_K_eV": {"Ag": 0.0, "Ba": -2.64}, "in_equilibrium_with": ["elemental Ag", "solid BaAg₂Sb₂ from our own calculations"]}, "opposite_growth": {"chemical_potentials_from_elements_at_0_K_eV": {"Ag": 0.0, "Ba": -0.94}, "in_equilibrium_with": ["elemental Ag", "solid Ba₃Sb₂ from our own calculations"], "adds_to_formation_energy_eV": 1.69}}, "structure": {"cell": {"a": 4.843, "c": 9.202}, "sites": [["Ba", "2a", 0, 0, 0], ["Ag", "2c", "1/3", "2/3", 0.25], ["Sb", "2d", "1/3", "2/3", 0.75]], "relaxed_in": "r²SCAN+rVV10", "starting_structure": "a calculated one from the Materials Project"}, "ground_state": {"method": "r²SCAN+rVV10", "program": "our DFT code", "energy_above_hull_meV_per_atom": 0, "magnetic_order": "none"}, "notes_on_the_results": {"notes": ["Aligned by the mean electrostatic potential, HSE06's valence-band top lies 0.17 eV below r²SCAN+rVV10's, and its conduction-band bottom 0.16 eV above r²SCAN+rVV10's, whose gap is 0.18 eV with the supercell's settings. These values leave out spin–orbit coupling, which narrows the ground state's gap by 0.16 eV. Unless it is said below, a deep level stays put while those edges move, so its depth changes by that edge's shift.", "The level (0/−1) is shallow: no deeper state of its hole was found by a search that began in PBEsol, and a hydrogen-like model with a calculated band mass of 0.16 free-electron masses binds it by under 0.01 eV.", "At a charge of −1, it has 2 Sb at 2.79 Å, 3 Ag at 2.82 to 3.81 Å and 4 Ba at 3.51 to 4.72 Å, where Ba had 6 Ag at 3.62 Å, 6 Sb at 3.62 Å and 5 Ba at 4.60 to 4.84 Å (of which 1 Ba is now 4.80 Å away, 3 Ag are now 3.83 to 4.67 Å away and 4 Sb are now 3.89 to 4.82 Å away), and lies 1.5 Å off the site.", "At a charge of −3 it or the atoms near it can rearrange, but the best such structure that was found misses being stable by 0.80 eV where it comes nearest: it has 3 Ag at 2.73 to 3.06 Å, 3 Sb at 2.85 to 3.64 Å and 3 Ba at 3.57 to 4.53 Å, where Ba had 6 Ag at 3.62 Å, 6 Sb at 3.62 Å and 5 Ba at 4.60 to 4.84 Å (of which 2 Ba are now 5.00 to 5.06 Å away, 3 Ag are now 4.47 to 4.65 Å away and 3 Sb are now 4.20 to 5.07 Å away), and lies 1.5 Å off the site.", "With the Fermi level at the valence-band top, the formation energy is 2.05 eV at a charge of +1. By these runs that charge is never stable, and in a larger cell the defect may not keep it.", "At a charge of −2, where it isn't stable, the last carriers may be the band's own, which only so small a cell holds near the defect. Only the nearest neighbours are listed, so longer bonds may be left out.", "The remaining notes are on the crystal's structure and ground state.", "In r²SCAN+rVV10, a gap as narrow as this crystal's is often half the real one, or less."]}, "run_times": {"this_property": ["Our DFT code, r²SCAN single point, 2 runs (6 atoms): 6 s (75 k-points) and 8 s (256 k-points) on 4 vCPUs (AMD EPYC).", "Our DFT code, r²SCAN single point with band energies, 4 runs (6 atoms): from 5 s (144 k-points, bands at 4 k-points) to 11 s (196 k-points, bands at 84 k-points) on 4 vCPUs (AMD EPYC), summing to 30 s.", "Our DFT code, HSE06 single point (6 atoms, 108 k-points): 20 s on 16 vCPUs (AMD EPYC).", "Our DFT code, r²SCAN DFPT Γ-point phonons, permittivity and Born charges with their ground state (6 atoms, 196 k-points, 726-point k-mesh for the density and further k-points of its own for the field's response): 65 s on 16 vCPUs (AMD EPYC).", "pydefect, finite-size charge corrections, 23 runs: 2 to 3 s each on 4 vCPUs (Intel Xeon), summing to 49 s.", "Its runs, timed or not, include those on the perfect crystal, and any on an element, but not those behind its hull of competing phases."]}}